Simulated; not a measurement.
{"formula": "Rb2TbErSe4", "space_group": "P2/m", "property": "effective masses", "method": {"name": "r²SCAN+rVV10 without spin–orbit coupling or phonons, as the bare bands' conductivity masses, averaged over each edge's carriers at 300 K", "program": "Our DFT code and BoltzTraP2 26.3.1", "known_error": "We have no test with 4f electrons in the core, and in our tests against HSE06 with spin–orbit coupling, r²SCAN's mean masses were 8% off for the electrons of 12 semiconductors and 13% off for the holes of nine, which were mostly too light."}, "notes": ["A carrier's mass is the harmonic mean over directions.", "The distance to the next band is the least at one k-point, among the states within 0.1 eV of the edge.", "Real 4f levels, which are left out, can lie within the gap, and then take the place of a band edge.", "Coordinates of k are in the reciprocal axes of the conventional cell.", "The remaining notes are on the crystal's structure and ground state.", "Tb and Er are calculated as trivalent, with their 4f electrons held in the core, so those moments and levels are left out. Their PAW files are pslibrary's, regenerated with an added f projector that was set by agreement with VASP.", "The gap in r²SCAN+rVV10 is usually too narrow, but the 4f levels that are left out, above all Pr's and Tb's, can really lie inside a wide gap, and make the real one narrower still."], "values": {"electron_mass_mₑ": 0.52, "electron_masses_by_direction_mₑ": {"along b": 0.46, "at 2° from a": 0.48, "at 2° from the normal to the ab plane": 0.69}, "electron_density_of_states_mass_mₑ": 1.2, "effective_density_of_conduction_states_at_300_K_per_cm3": 3.2e+19, "conduction_bottom_at": "zone-boundary point k = (0.5, 0.5, −0.5)", "distance_to_the_next_conduction_band_eV": 0.0, "hole_mass_mₑ": 0.7, "hole_masses_by_direction_mₑ": {"along a": 0.5, "along b": 0.5, "normal to the ab plane": 3.4}, "hole_density_of_states_mass_mₑ": 1.4, "effective_density_of_valence_states_at_300_K_per_cm3": 4.2e+19, "valence_top_at": "Γ", "distance_to_the_next_valence_band_eV": 0.0}, "structure": {"cell": {"a": 7.239, "b": 4.18, "c": 8.254, "beta": 107}, "sites": [["Rb", "1a", 0, 0, 0], ["Rb", "1e", 0.5, 0.5, 0], ["Tb", "1f", 0, 0.5, 0.5], ["Er", "1g", 0.5, 0, 0.5], ["Se", "2m", 0.2355, 0, 0.6975], ["Se", "2n", 0.2708, 0.5, 0.3038]], "relaxed_in": "r²SCAN+rVV10", "starting_structure": "a calculated one from the Alexandria database"}, "ground_state": {"method": "r²SCAN+rVV10", "program": "our DFT code", "energy_above_hull_meV_per_atom": 1, "magnetic_order_without_4f_moments": "none"}, "notes_on_the_results": {"notes": ["The conduction band comes within 0.02 eV of its bottom at Γ too.", "Two bands meet at the valence top, to within 5 meV."]}, "run_times": {"this_property": ["Our DFT code, r²SCAN+rVV10 single point with band energies (8 atoms, 36 k-points, bands at 64 k-points): 32 s on 4 vCPUs (Intel Xeon).", "Our DFT code, r²SCAN+rVV10 single point with band energies, 5 runs (8 atoms, 36 k-points): from 7 s (bands at 130 k-points) to 24 s (bands at 320 k-points) on 16 vCPUs (Intel Xeon), summing to 65 s.", "BoltzTraP2, band interpolation and Boltzmann transport (8 atoms, 5 bands, 699 irreducible k-points): 25 s on 4 vCPUs (Intel Xeon).", "Together these used 21 vCPU-minutes."]}}